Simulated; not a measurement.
{"what": "The passage of one K atom through monolayer 1T-PtS₂ with two S vacancies, one in each face and as close as they can be.", "series": ["Metals through monolayer 1T-PtS₂ with two S vacancies, one in each face and as close as they can be (the metal changes)", "K through openings in monolayer 1T-PtS₂ (the opening changes)", "K through sheets with two chalcogen vacancies, one in each face and as close as they can be (the sheet changes)"], "method": "Plane-wave PAW DFT in our DFT code, with a smooth cutoff about 570 eV, Gaussian smearing of 0.01 eV, a dipole correction and a search for lower electronic states at each minimum and top. Structures, and every value that names no other method, are from r²SCAN+rVV10 on Γ alone, at its own lattice constant. The values of HSE06+rVV10, rev-vdW-DF2, RPBE are single points at those structures, and not their own minima or saddles. HSE06's rVV10 has our DFT code's own fitted damping. RPBE has no dispersion. Each value under energies includes the change that r²SCAN+rVV10 gave on a Γ-centred 3×3 k-mesh. The periodic cell is neutral, with one guest, and the sheet free-standing, with no substrate, metal film or field. Energies are static, with no zero-point or thermal terms, and with collinear spin and no spin–orbit coupling.", "search": "The learned potential PET-MAD-S 1.6 proposed the structures: it dropped the atom on up to ten spots of each face (or of one, where they're alike) and put it at 16 random places in the sheet, all within 3.3 Å of the defect's middle, and relaxed 14 ways through, of which 3 had their minima relaxed in DFT. The minima and tops given here were then relaxed in r²SCAN+rVV10, with every atom free and the cell fixed, the tops by a climbing elastic band. The atom was also dropped into the widest channel in r²SCAN+rVV10 itself. The path is the lowest over all those hops, which may be joined through copies by symmetry. Hops that looked far lower than the highest weren't climbed. No path was tried on which the atom stays behind in place of one of the sheet's, so a lower route may exist.", "lab_check": "The barriers are unchecked, as we found no measured one for a metal's passage through a known opening. Against related measurements, mostly on supported sheets or bulk crystals, r²SCAN+rVV10 missed two of our marks. Taking a top under the free atom's energy plus 0.3 eV as passable, it gave 4 of 5 reported outcomes (3 of them inferred with DFT's help), but not the only one that was blocked, Au at bilayer silica. For K on graphene it gave a binding 46% (0.46 eV) stronger, and a height just over 7% lower, than those on graphite, against marks of 25% and 7%. It met our marks on 6 bond lengths in graphene's holes (1.2% off on average; 4 are EXAFS fits of N-doped carbon powders) and on adatoms' sites and magnetism (5 of 6 right, but not Co's site).", "known_errors": "The search can miss a lower path or minimum. A second one, with other random starts and twice the effort, moved 5 of 58 random cases' barriers by over 0.1 eV: one down by 0.4 eV (53%), and four up by 8 to 14%. Another learned potential led DFT to a barrier over 0.1 eV lower in 2 of 27 (by 4 to 5%), and to such a deeper minimum in 1 of 28 (by 7% of its binding). Cells about twice as large moved 10 barriers by 0.05 eV on average (1.5% of their mean, but 45% of the smallest), and their binding energies by up to 7%, though the cases that depend most on the k-mesh weren't among them. In 4 cases VASP, on the same structures, differed by up to 0.02 eV in the barrier (at most 8%) and up to 0.13 eV in the binding energy (29% of that one).", "definitions": "A minimum counts if the guest has pulled none of the sheet's atoms from its place and lies within 4.1 Å of the defect's axis, or else only where no other was found. A landing is the lowest such one that an atom dropped from that side relaxed into, which can lie within the sheet, or at which the proposed paths stopped at over 1.8 Å from the middle on that side, if the way from there has the same top. A barrier is the path's top over that landing, so it leaves out the energy to get away again afterwards. The binding energy is the free atom's and the empty sheet's, less that of the deepest minimum that counts, which needn't lie on the path. A height is over the sheet's middle plane, as that lies about the atom. The solid metal is bcc K.", "empty_sheet": {"cell": "Pt16S30", "unstrained_lattice_constant_A": 3.524, "faces_are_alike": true, "widest_straight_channel_radius_to_the_nuclei_A": 1.9, "cell_moment_muB": {"r²SCAN+rVV10": 0.0, "HSE06+rVV10": 0.0, "rev-vdW-DF2": 0.0, "RPBE": 0.0}, "highest_filled_and_lowest_empty_level_from_the_upper_vacuum_eV": {"r²SCAN+rVV10": [-6.14, -5.29], "HSE06+rVV10": [-6.33, -5.17]}, "about": "This is the lowest form that was found from starts near the plain cut. One whose atoms have hopped to other sites could be lower.", "largest_move_as_the_opening_relaxed_A": 0.17}, "free_atom_moment_muB": {"r²SCAN+rVV10": 1.0, "HSE06+rVV10": 1.0, "rev-vdW-DF2": 1.0, "RPBE": 1.0}, "energies": {"barrier_from_above_eV": {"r²SCAN+rVV10": 3.74, "HSE06+rVV10": 3.58, "rev-vdW-DF2": 3.7, "RPBE": 3.93}, "binding_energy_eV": {"r²SCAN+rVV10": 3.4, "HSE06+rVV10": 3.45, "rev-vdW-DF2": 3.01, "RPBE": 2.65}, "top_over_the_free_atom_eV": {"r²SCAN+rVV10": 0.34, "HSE06+rVV10": 0.13, "rev-vdW-DF2": 0.69, "RPBE": 1.29}, "deepest_minimum_over_the_solid_metal_eV": {"r²SCAN+rVV10": -2.47}, "top_over_the_solid_metal_eV": {"r²SCAN+rVV10": 1.26}, "deepest_minimum_over_an_adatom_on_the_perfect_sheet_eV": {"r²SCAN+rVV10": -1.15, "HSE06+rVV10": -1.35, "rev-vdW-DF2": -1.0, "RPBE": -0.99}, "top_over_an_adatom_on_the_perfect_sheet_eV": {"r²SCAN+rVV10": 2.59, "HSE06+rVV10": 2.22, "rev-vdW-DF2": 2.69, "RPBE": 2.94}}, "agreement": {"barrier_from_above": "The 4 functionals span 0.35 eV (9% of r²SCAN+rVV10's value), and agree on the sign.", "binding_energy": "The 4 functionals span 0.80 eV (24% of r²SCAN+rVV10's value), and agree on the sign.", "top_over_the_free_atom": "The 4 functionals span 1.16 eV (341% of r²SCAN+rVV10's value), and agree on the sign."}, "rates": {"about": "log₁₀ of the passages a second of an atom at the upper landing, by Arrhenius's law with an assumed, and not calculated, attempt frequency of 10¹³ per second. It leaves out getting away on the far side, and the atom's leaving by easier ways.", "at_100_C": {"r²SCAN+rVV10": -37.5, "HSE06+rVV10": -35.4, "rev-vdW-DF2": -37.0, "RPBE": -40.1, "spread_in_decades": 4.7}, "at_400_C": {"r²SCAN+rVV10": -15.0, "HSE06+rVV10": -13.8, "rev-vdW-DF2": -14.7, "RPBE": -16.4, "spread_in_decades": 2.6}}, "landing_from_above": {"height_A": 2.85, "nearest_neighbours_A": {"Pt": [3.4, 3.41, 3.54]}, "guest_hirshfeld_moment_muB": 0.01, "guest_bader_charge_e": 0.89, "largest_move_of_a_sheet_atom_A": 0.09, "cell_moment_muB": {"r²SCAN+rVV10": 1.0, "HSE06+rVV10": 1.0, "rev-vdW-DF2": 1.0, "RPBE": 1.0}, "highest_filled_and_lowest_empty_level_from_the_upper_vacuum_eV": {"r²SCAN+rVV10": [-4.69, -4.12], "HSE06+rVV10": [-5.16, -3.97]}}, "top_of_the_path": {"height_A": 0.3, "nearest_neighbours_A": {"Pt": [2.73, 2.74, 3.09, 3.27], "S": [2.98, 3.06, 3.23, 3.26]}, "guest_hirshfeld_moment_muB": 0.03, "guest_bader_charge_e": 0.75, "sheet_bonds_opened": ["Pt–S from 2.35 to 4.28 Å"], "largest_move_of_a_sheet_atom_A": 2.14, "cell_moment_muB": {"r²SCAN+rVV10": 1.0, "HSE06+rVV10": 1.0, "rev-vdW-DF2": 1.0, "RPBE": 1.0}, "highest_filled_and_lowest_empty_level_from_the_upper_vacuum_eV": {"r²SCAN+rVV10": [-5.69, -5.29], "HSE06+rVV10": [-5.92, -5.12]}, "energy_of_bending_the_sheet_alone_eV": 3.33}, "path": {"about": "From above to below, in r²SCAN+rVV10, without the finer mesh. Energies count from the landing from above, and the images' include the smearing's entropy.", "steps": [{"minimum_eV": 0.0, "height_A": 2.85, "nearest_neighbours_A": {"Pt": [3.4, 3.41, 3.54]}}, {"hop": "climbed", "top_eV": 3.77, "images_height_A": [2.85, 2.8, 2.71, 1.67, 0.3, -1.16, -2.47, -2.72, -2.85], "images_eV": [0.0, 0.86, 2.19, 2.98, 3.77, 2.78, 1.87, 0.53, 0.0], "images_cell_moment_muB": [1.0, 1.0, 1.0, 1.0, 1.0, 1.0, 1.0, 1.0, 1.0]}, {"minimum_eV": 0.0, "height_A": -2.85, "nearest_neighbours_A": {"Pt": [3.4, 3.41, 3.54]}}], "crosses_this_far_from_the_axis_A": 0.5, "higher_paths_tops_eV": [4.11]}, "structures": {"about": "Cartesian positions in Å, from r²SCAN+rVV10, of the guest and of 24 of the sheet's atoms about its way.", "cell": [[14.094, 0.0, 0.0], [-7.047, 12.206, 0.0], [0.0, 0.0, 16.0]], "empty": ["Pt -0.80 1.38 0.00", "Pt -2.62 4.54 0.00", "S -0.84 3.47 1.19", "S -2.58 2.47 -1.19", "Pt 0.80 -1.38 0.00", "S 2.58 -2.47 1.19", "S 0.84 -3.47 -1.19", "Pt 2.59 1.50 -0.08", "S 4.33 0.50 1.22", "S 2.55 -0.49 -1.29", "Pt 0.87 4.53 -0.05", "S 2.60 3.50 1.22", "S 0.85 2.45 -1.29", "S -0.89 5.57 -1.29", "Pt 4.35 -1.51 -0.05", "S 4.42 2.55 -1.22", "S -4.42 -2.55 1.22", "Pt -4.35 1.51 0.05", "S -2.55 0.49 1.29", "S -4.33 -0.50 -1.22", "Pt -0.87 -4.53 0.05", "Pt -2.59 -1.50 0.08", "S -0.85 -2.45 1.29", "S -2.60 -3.50 -1.22"], "landing_from_above": ["K 0.82 0.49 2.80", "Pt -0.78 1.40 -0.06", "Pt -2.63 4.55 0.01", "S -0.84 3.52 1.22", "S -2.64 2.51 -1.23", "Pt 0.82 -1.37 -0.06", "S 2.63 -2.49 1.22", "S 0.85 -3.55 -1.23", "Pt 2.57 1.49 -0.11", "S 4.31 0.49 1.22", "S 2.57 -0.50 -1.31", "Pt 0.87 4.54 -0.05", "S 2.58 3.49 1.22", "S 0.85 2.48 -1.31", "S -0.89 5.57 -1.28", "Pt 4.36 -1.52 -0.05", "S 4.43 2.56 -1.22", "S -4.42 -2.55 1.23", "Pt -4.36 1.52 0.05", "S -2.52 0.50 1.23", "S -4.35 -0.49 -1.22", "Pt -0.87 -4.54 0.06", "Pt -2.60 -1.50 0.05", "S -0.83 -2.43 1.23", "S -2.60 -3.52 -1.22"], "top_of_the_path": ["K -0.12 0.52 0.31", "Pt -1.82 2.12 1.72", "Pt -2.64 4.67 0.16", "S -0.81 4.12 1.65", "S -2.40 2.41 -0.46", "Pt 1.11 -1.83 -0.37", "S 2.72 -2.52 1.12", "S 0.84 -3.81 -1.59", "Pt 2.74 1.54 -0.28", "S 4.38 0.50 1.06", "S 2.72 -0.54 -1.50", "Pt 0.90 4.58 -0.02", "S 2.67 3.48 1.12", "S 1.04 2.66 -1.41", "S -0.91 5.57 -1.20", "Pt 4.45 -1.53 -0.15", "S 4.54 2.59 -1.44", "S -4.51 -2.66 1.29", "Pt -4.46 1.48 0.21", "S -3.05 0.18 1.71", "S -4.33 -0.49 -1.11", "Pt -0.87 -4.62 -0.17", "Pt -2.62 -1.58 0.09", "S -0.69 -2.58 1.04", "S -2.62 -3.47 -1.31"]}, "run_times": ["relaxation with r²SCAN+rVV10 in our DFT code (3 atoms): 8 s on 8 vCPUs (AMD EPYC).", "starting structures, relaxed by the learned potential PET-MAD-S 1.6 (46 atoms): 41 s on 4 vCPUs (AMD EPYC).", "r²SCAN+rVV10 relaxations in our DFT code, with searches for lower electronic states, 19 runs (46 to 47 atoms): 76 to 283 s each on 16 vCPUs (AMD EPYC, Intel Xeon).", "a search for resting places and paths, by the learned potential PET-MAD-S 1.6 (47 atoms): 516 s on 8 vCPUs (AMD EPYC).", "r²SCAN+rVV10 climbing elastic band in our DFT code, with a search for lower electronic states at its top, 3 runs (47 atoms): 720 to 1,530 s each on 16 vCPUs (AMD EPYC).", "single points in our DFT code, with searches for lower electronic states, by r²SCAN+rVV10, rev-vdW-DF2, RPBE, 4 runs (1 to 47 atoms): 86 to 1,366 s each on 16 vCPUs (AMD EPYC, Intel Xeon).", "HSE06+rVV10 single point in our DFT code, started from r²SCAN+rVV10's, with searches for lower electronic states, 2 runs (47 atoms): 39 to 51 s each on one H100.", "single points in our DFT code, with searches for lower electronic states, by r²SCAN+rVV10 (46 atoms): 227 s on 16 vCPUs (Intel Xeon).", "HSE06+rVV10 single point in our DFT code, started from r²SCAN+rVV10's, with searches for lower electronic states, 2 runs (1 to 46 atoms): 17 to 42 s each on one H200.", "r²SCAN+rVV10 relaxation of the solid metal in our DFT code (1 atoms): 26 s on 8 vCPUs (Intel Xeon)."]}